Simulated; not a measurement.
{"formula": "La2SiO4(CN2)", "space_group": "P2_1/c", "property": "Seebeck coefficient against doping and temperature", "of": {"carriers": "electrons"}, "method": {"name": "Boltzmann equation at a constant relaxation time, on r²SCAN's bands with spin–orbit coupling", "program": "The DFT code and BoltzTraP2 26.3.1", "known_error": "In our only tests with gaps over 1 eV in r²SCAN, on three oxides and TiCoSb, whose gaps reach 2.2 eV, it fell short of all 14 measured coefficients, typically by a third. Our checks add no k-points between the lines that a note describes, so a value can occasionally be off by several times what they show, above all where many bands cross near an edge, as in a supercell."}, "notes": ["Each mass is that of one parabolic band with as many electrons and the same conductivity or Seebeck coefficient.", "The values without an axis are for grains of all orientations side by side. In so low a symmetry the axes are the conductivity's principal ones, which are found anew at each doping and temperature.", "While one sign of carrier conducts, the coefficient depends on how the relaxation time changes with energy, and not on its length. The second set of values has scattering in proportion to the density of states, which in doped crystals missed measurements by more, nearly always falling short, and sometimes had the wrong sign.", "Doping only moves the Fermi level in the static crystal's bands, which is crude at 10²¹ per cm³. Phonon drag and polarons are left out, and whether the crystal can be so doped or so heated isn't calculated.", "The remaining notes are on the crystal's structure and ground state.", "The gap in r²SCAN is typically 20 to 30% too narrow, by our tests."], "caution": "Some of these results are doubtful; see the notes after them.", "values": {"net_doping_per_cm3": [1e+18, 1e+19, 1e+20, 1e+21], "seebeck_coefficient_microvolt_per_K": {"300 K": [-784, -585, -387, -188], "600 K": [-843, -645, -446, -248], "900 K": [-883, -685, -486, -288]}, "seebeck_coefficient_with_scattering_by_density_of_states_microvolt_per_K": {"300 K": [-749, -550, -352, -158], "600 K": [-820, -622, -424, -225], "900 K": [-861, -663, -464, -266]}, "seebeck_coefficient_by_axis_microvolt_per_K": {"best conducting": {"300 K": [-779, -580, -382, -182], "600 K": [-833, -635, -436, -237], "900 K": [-888, -690, -492, -293]}, "second": {"300 K": [-784, -585, -387, -189], "600 K": [-849, -650, -452, -254], "900 K": [-872, -673, -475, -276]}, "third": {"300 K": [-792, -593, -395, -196], "600 K": [-850, -652, -454, -255], "900 K": [-892, -693, -495, -297]}}, "conductivity_over_relaxation_time_1e18_per_ohm_m_s": {"300 K": [0.00076, 0.0076, 0.075, 0.66], "600 K": [0.00035, 0.0035, 0.034, 0.32], "900 K": [0.0002, 0.002, 0.02, 0.19]}, "conductivity_over_relaxation_time_by_axis_1e18_per_ohm_m_s": {"best conducting": {"300 K": [0.00093, 0.0093, 0.092, 0.8], "600 K": [0.0004, 0.004, 0.039, 0.36], "900 K": [0.00023, 0.0023, 0.023, 0.22]}, "second": {"300 K": [0.00083, 0.0083, 0.082, 0.72], "600 K": [0.00039, 0.0039, 0.038, 0.36], "900 K": [0.00022, 0.0022, 0.022, 0.21]}, "third": {"300 K": [0.00053, 0.0053, 0.052, 0.47], "600 K": [0.00025, 0.0025, 0.025, 0.24], "900 K": [0.00015, 0.0015, 0.015, 0.15]}}, "fermi_level_above_the_conduction_band_bottom_eV": {"300 K": [-0.19, -0.13, -0.08, -0.01], "600 K": [-0.44, -0.32, -0.21, -0.08], "900 K": [-0.71, -0.53, -0.35, -0.17]}, "conductivity_mass_in_electron_masses": {"300 K": [37, 37, 37, 43], "600 K": [81, 82, 82, 88], "900 K": [140, 140, 140, 150]}, "seebeck_mass_in_electron_masses": {"300 K": [9.5, 9.4, 9.4, 8.6], "600 K": [7.5, 7.5, 7.5, 7.2], "900 K": [6.8, 6.8, 6.8, 6.6]}, "highest_power_factor_over_relaxation_time_1e10_W_per_m_K2_s": {"300 K": 2.3, "600 K": 2.0, "900 K": 1.6}, "doping_at_that_power_factor_per_cm3": {"300 K": 9e+20, "600 K": 1e+21, "900 K": 1e+21}, "seebeck_coefficient_at_that_power_factor_microvolt_per_K": {"300 K": -198, "600 K": -248, "900 K": -288}, "gap_of_these_bands_eV": 4.28}, "structure": {"cell": {"a": 6.521, "b": 12.83, "c": 6.663, "beta": 105.29}, "sites": [["La", "4e", 0.0296, 0.1455, 0.3288], ["La", "4e", 0.4128, 0.5987, 0.7188], ["Si", "4e", 0.0919, 0.0994, 0.811], ["C", "4e", 0.4736, 0.6524, 0.2337], ["O", "4e", 0.0246, 0.6656, 0.5425], ["O", "4e", 0.1062, 0.5517, 0.8704], ["O", "4e", 0.222, 0.18, 0.7022], ["O", "4e", 0.2536, 0.007, 0.9122], ["N", "4e", 0.3708, 0.7048, 0.3266], ["N", "4e", 0.4261, 0.0982, 0.3593]], "relaxed_in": "r²SCAN", "starting_structure": "a calculated one from the Materials Project"}, "ground_state": {"method": "r²SCAN", "program": "dft", "energy_above_hull_meV_per_atom": 0, "magnetic_order": "none"}, "notes_on_the_results": {"notes": ["The electrons are so heavy that they may hop rather than move in bands, which the calculation assumes.", "The bands have a gap of 4.28 eV, against a gap of 4.31 eV without spin–orbit coupling. r²SCAN puts empty f bands too low and filled ones too high, so these results would be unreliable if the narrow f bands of La lay near a band edge, which this calculation doesn't tell.", "The sums count the calculated bands' states within 1.2 eV of the band edges, with BoltzTraP2's limit on the Fermi function's argument (fd._FD_XMAX) set to 60. For the second set, our script finds the mean squared velocity at each energy in bins of 0.005 meV, on up to eight randomly shifted k-meshes. Some of the higher conduction bands in that range were left out, which can make the values at 900 K slightly off.", "BoltzTraP2 interpolated the bands from 558 k-points that symmetry leaves distinct, and misses further points near the edges by about 1 meV. The crystal's lattice planes lie up to 12.8 Å apart, so each k-point near a band edge was put on a line of 16 across the zone, at right angles to those planes. As a check, the sums were repeated with lines of half as many, and with a Fourier series that is smoother from one line to the next, each time with other random shifts. That changes the given tables of Seebeck coefficients and conductivities by 5% or less, with a coefficient's size taken as at least 86 μV/K and at most 500.", "The highest power factor is sought among the dopings of 10¹⁷ to 10²¹ per cm³ that give the coefficient the carriers' own sign, and leave the Fermi level within 0.5 eV of the gap. At 600 and 900 K it is still rising at one of those limits."]}, "run_times": {"this_property": ["r²SCAN+SOC single point with band energies, 2 runs (40 atoms, 18 k-points): 64 s (bands at 32 k-points) and 2.5 min (bands at 118 k-points) on 16 vCPUs (AMD EPYC).", "r²SCAN+SOC single point with band energies, 4 runs (40 atoms, 18 k-points): from 5.1 min to 6.7 min (both of those: bands at 111 k-points) on 16 vCPUs (Intel Xeon), summing to 23 min.", "BoltzTraP2, band interpolation and Boltzmann transport, 3 runs (40 atoms, 49 bands): from 36 s (310 irreducible k-points) to 50 s (558 irreducible k-points) on 4 vCPUs (AMD EPYC), summing to 2.1 min.", "Together these used 7.3 vCPU-hours."]}}